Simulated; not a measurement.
{"formula": "Ti6NbIn5", "space_group": "Cmmm", "property": "electric field gradients and quadrupole couplings", "method": {"name": "r²SCAN", "program": "dft", "known_error": "In our tests on 74 crystals, none a known magnet or with a U, 83 quadrupole couplings lay typically 10% from the measured ones, but small ones can be far off, and in four salts with nearly degenerate d orbitals Fe's Mössbauer splittings were mostly 1.6 to 3 times too large."}, "notes": ["The gradients are for atoms at rest. Vzz is the tensor's principal value of largest size. A coupling is the size of eQVzz/h, for the isotope's tabulated quadrupole moment Q (Stone, IAEA, INDC(NDS)-0833, 2021). A site's number counts its element's sites in the structure's order.", "Spin–orbit coupling is left out, which can move the gradients at and beside In. In our tests it moved some heavy elements' by next to nothing, and Bi's in Bi₂Se₃ by over half.", "The gradients are those of the magnetic state, whose order, uneven filling of the orbitals or slight distortion can give a site a gradient or an asymmetry that the structure's symmetry forbids. Where it makes a site's atoms differ, the largest is given. An NQR line leaves out the hyperfine field of that order, which would split it.", "The remaining notes are on the crystal's structure and ground state.", "r²SCAN can give a metal moments that are too large, or that the real one lacks, and can choose the wrong order."], "caution": "Some of these results are doubtful; see the notes after them.", "values": {"sites": {"Ti1": {"Vzz_1e21_V_per_m2": -3.11, "asymmetry": 0.51, "isotope": "49Ti", "quadrupole_coupling_size_MHz": 18.6, "highest_NQR_line_MHz": 3.88}, "Ti2": {"Vzz_1e21_V_per_m2": 2.22, "asymmetry": 0.98, "isotope": "49Ti", "quadrupole_coupling_size_MHz": 13.3, "highest_NQR_line_MHz": 2.55}, "Nb": {"Vzz_1e21_V_per_m2": 4.26, "asymmetry": 0.05, "isotope": "93Nb", "quadrupole_coupling_size_MHz": 33.0, "highest_NQR_line_MHz": 5.49}, "In1": {"Vzz_1e21_V_per_m2": -9.28, "asymmetry": 0.54, "Vzz_axis": "along c", "isotope": "115In", "quadrupole_coupling_size_MHz": 173, "highest_NQR_line_MHz": 28.2}, "In2": {"Vzz_1e21_V_per_m2": -6.73, "asymmetry": 0.05, "Vzz_axis": "along c", "isotope": "115In", "quadrupole_coupling_size_MHz": 126, "highest_NQR_line_MHz": 20.9}, "In3": {"Vzz_1e21_V_per_m2": -12.2, "asymmetry": 0.22, "Vzz_axis": "along c", "isotope": "115In", "quadrupole_coupling_size_MHz": 227, "highest_NQR_line_MHz": 37.7}}}, "structure": {"cell": {"a": 4.212, "b": 12.954, "c": 8.316}, "sites": [["Ti", "4k", 0, 0, 0.2325], ["Ti", "8n", 0, 0.3347, 0.2448], ["Nb", "2b", 0.5, 0, 0], ["In", "2c", 0.5, 0, 0.5], ["In", "4i", 0, 0.165, 0], ["In", "4j", 0, 0.1656, 0.5]], "relaxed_in": "r²SCAN", "starting_structure": "a calculated one from the Alexandria database"}, "ground_state": {"method": "r²SCAN", "program": "dft", "energy_above_hull_meV_per_atom": 40, "magnetic_order": "antiferromagnetic"}, "notes_on_the_results": {"notes": ["By Löwdin's projections, In1's p orbital along the axis of Vzz holds 1.01 electrons, and the two across it 0.77 each on average; In2's p orbital along the axis of Vzz holds 0.98 electrons, and the two across it 0.83 each on average; In3's p orbital along the axis of Vzz holds 1.03 electrons, and the two across it 0.77 each on average. These counts move charge from anions to cations, so they compare only between sites with like neighbours, and to about 0.03 electron. In our tests such counts followed large changes of a gradient, but not always those of about 10%.", "At Ti1, Ti2 and Nb, a coarser mesh of k-points may change the gradient by up to a quarter, or by 0.04 × 10²¹ V/m² where it is small.", "Where the asymmetry is near 1, Vzz's sign and axis say little."]}, "run_times": {"this_property": ["r²SCAN single point with electric field gradients, 2 runs (12 atoms, spin-polarised): 57 s (400 k-points) and 2.1 min (864 k-points) on 16 vCPUs (AMD EPYC).", "r²SCAN single point (12 atoms, 400 k-points, spin-polarised): 81 s on 16 vCPUs (AMD EPYC).", "Together these used 70 vCPU-minutes."]}}